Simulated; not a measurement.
{"formula": "La4CuSe3", "space_group": "P2/c", "property": "band gap", "method": {"name": "HSE06, without phonons or spin–orbit coupling", "program": "dft", "known_error": "In our tests HSE06 left no gap in two magnets that are measured to have one of about 1 eV or more."}, "notes": ["The calculation keeps the crystal's symmetry, so it could miss a gap that needs orbitals or charges to order, or atoms to pair."], "caution": "The crystal's structure or ground state is in some doubt; see the notes after the results.", "values": {"band_gap_eV": 0.0}, "structure": {"cell": {"a": 7.513, "b": 8.603, "c": 7.385, "beta": 109.45}, "sites": [["La", "4g", 0.2461, 0.1287, -0.0022], ["La", "4g", 0.2465, 0.377, 0.501], ["Cu", "2e", 0, 0.6238, 0.25], ["Se", "2e", 0, 0.1237, 0.25], ["Se", "2f", 0.5, 0.3734, 0.25], ["Se", "2f", 0.5, 0.8792, 0.25]], "relaxed_in": "r²SCAN+rVV10", "starting_structure": "a calculated one from the Alexandria database"}, "ground_state": {"method": "r²SCAN+rVV10", "program": "dft", "energy_above_hull_meV_per_atom": 49, "band_gap_eV": 0.0, "magnetic_order": "ferromagnetic", "kind_of_order_is_decided_in_this_method": false}, "notes_on_the_results": {"notes": ["Neither spin has a gap at the Fermi level in HSE06.", "The remaining notes are on the crystal's structure and ground state.", "The magnetic order is undecided, since no order with opposed spins was tried. DFT often gives a metal weak moments that the real one lacks, so this one's may not be real."]}, "run_times": {"this_property": ["HSE06 single point with band energies (16 atoms, 40 k-points, bands at 10 k-points, spin-polarised): 2.4 min on 32 vCPUs (AMD EPYC).", "PBEsol+U single point (16 atoms, 6 k-points, spin-polarised): 13 s on 4 vCPUs (AMD EPYC).", "HSE06 single point (16 atoms, 40 k-points, spin-polarised): 2.3 min on 32 vCPUs (AMD EPYC).", "Together these used 2.5 vCPU-hours."]}}